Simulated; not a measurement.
{"material": "amorphous Zn₇₅Sn₁₆Ge₉ oxide", "nominal_atomic_percent": {"Ge": 4.0, "O": 55.56, "Sn": 7.11, "Zn": 33.33}, "how_its_cells_were_made": "The learned potential PET-MAD-S 1.6 cooled 6 melts of about 99 atoms (starting temperature 2400 to 2600 K) at 53 to 58 K/ps, with its pressure corrected to DFT's, to 45% of their starting temperature, and then to 300 K in a few ps. VASP, in r²SCAN+rVV10 without spin, then relaxed each glass's atoms and volume at 0 K. Springs kept the hot anions from pairing. So fast a quench leaves more disorder than a real glass has, and the composition may really crystallise or unmix.", "cell": "Number 6 of 6. One cell's values scatter about the glass's.", "atoms_in_the_cell": {"Ge": 4, "O": 55, "Sn": 7, "Zn": 33}, "structure": {"method": "A learned potential's quench, last relaxed in r²SCAN+rVV10 by our DFT code.", "cubic_cell_side_angstrom": 10.804, "positions_angstrom": {"Ge": [[7.98, 0.27, 6.66], [0.01, 0.39, 4.91], [3.9, 6.75, 6.43], [7.82, 1.41, 2.16]], "O": [[5.13, 6.76, 3.15], [7.52, 8.14, 1.05], [8.2, 5.33, 1.17], [4.2, 8.7, 1.61], [8.25, 10.62, 1.54], [6.26, 9.18, 3.86], [10.61, 4.39, 9.99], [9.43, 7.06, 9.82], [3.3, 0.47, 7.69], [10.76, 7.55, 5.05], [1.31, 10.44, 5.9], [1.59, 4.36, 4.33], [3.08, 2.7, 2.31], [4.51, 8.26, 5.74], [6.97, 8.2, 9.25], [7.93, 0.88, 8.28], [7.52, 5.05, 9.05], [3.88, 10.56, 4.09], [10.5, 7.92, 1.68], [9.26, 9.74, 9.82], [9.61, 0.74, 6.14], [10.36, 3.97, 7.31], [2.29, 7.01, 7.03], [9.02, 6.63, 7.22], [3.4, 0.7, 10.67], [6.19, 3.92, 3.29], [6.02, 1.26, 2.41], [5.37, 2.52, 8.34], [0.32, 2.05, 1.32], [0.13, 4.67, 1.94], [8.07, 2.57, 0.86], [8.53, 1.85, 3.65], [5.57, 6.21, 10.71], [5.35, 3.3, 0.38], [1.19, 9.95, 0.22], [4.17, 2.28, 5.22], [2.3, 3.16, 7.29], [8.62, 7.4, 3.41], [1.46, 7.06, 10.31], [6.98, 6.64, 5.5], [3.9, 5.45, 5.23], [0.54, 1.36, 9.04], [3.81, 8.79, 9.42], [7.96, 9.3, 6.63], [2.43, 7.72, 3.76], [10.51, 10.1, 3.6], [6.75, 4.02, 5.98], [0.64, 8.96, 8.32], [2.42, 3.3, 9.99], [9.33, 4.79, 4.5], [6.6, 0.84, 5.77], [0.56, 2.02, 4.48], [5.02, 6.26, 7.69], [5.95, 0.09, 10.28], [2.89, 5.49, 1.56]], "Sn": [[4.2, 8.65, 3.63], [0.01, 8.45, 10.5], [1.17, 3.05, 2.81], [9.02, 6.62, 5.24], [7.41, 9.72, 10.64], [7.57, 6.55, 10.52], [0.9, 3.35, 8.65]], "Zn": [[5.11, 7.43, 9.23], [4.34, 6.77, 1.27], [0.71, 8.38, 3.39], [8.71, 8.3, 8.18], [9.12, 9.16, 2.52], [3.54, 2.35, 8.62], [9.54, 5.31, 8.56], [6.81, 7.61, 2.78], [2.97, 3.73, 5.64], [6.47, 8.52, 5.71], [4.69, 2.68, 3.38], [9.64, 6.11, 2.29], [2.3, 7.8, 8.78], [1.19, 5.46, 0.46], [5.79, 5.38, 4.5], [3.52, 3.84, 0.71], [5.8, 0.25, 4.1], [9.77, 3.48, 0.73], [1.52, 1.12, 0.16], [6.23, 3.69, 9.49], [4.46, 10.62, 9.07], [7.84, 3.44, 4.49], [2.62, 5.83, 3.51], [5.02, 1.36, 0.67], [1.47, 10.71, 7.98], [6.87, 5.51, 7.21], [9.61, 0.71, 9.01], [10.78, 3.86, 5.47], [5.71, 2.49, 6.49], [3.26, 0.51, 5.73], [6.76, 4.08, 1.48], [3.06, 9.56, 0.41], [0.89, 8.36, 6.45]]}}, "density": {"method": "The volume that VASP's r²SCAN+rVV10 gave after the learned potential's quench.", "known_error": "It was 4% from the measured density (root mean square) in 45 oxide glasses and dense films.", "g_per_cm3": 5.48}, "thermal_conductivity": {"method": "Calculated by the harmonic theory of Allen and Feldman, in r²SCAN+rVV10 without spin, by our plane-wave PAW DFT code. That relaxed the cell's atoms again at its volume, to 0.003 eV/Å, and found its force constants by perturbation theory, at 500 eV and Γ. They were interpolated to 4×4×4 wavevectors, with the long-ranged forces of the Born charges. A mode's diffusivity sums its couplings to the others by the heat flux, and we gave that sum's delta function a Gaussian's standard deviation of 0.96 meV, which is four spacings of the lower half of the modes. The modes have Bose–Einstein statistics, and the structure is frozen at every temperature. Anharmonicity, the long free paths of sound waves, any electrons' heat and a film's interfaces are left out.", "known_error": "It usually reads low, and it failed its check on films. For about 55 bulk oxide glasses at room temperature, it gave a median 0.8 of the measured value, and 0.65 to 1.1 for eight in ten. About a quarter of those were measured as diffusivities, which we multiplied by our own heat capacities. For 19 oxide and nitride films the median was 0.8 too, but that range was 0.5 to 1.6, and it predicted the changes between one laboratory's films no better than assuming none. In–Zn and In–Ga–Zn oxides read 0.45 to 0.75, and no oxide of Hf or Zr could be checked. Other temperatures are nearly unchecked, and the cold values can be much lower still, as Si₃N₄'s was at 100 K.", "at_300_k_w_per_m_k": 0.702, "along_x_y_and_z_at_300_k_w_per_m_k": [0.719, 0.665, 0.722], "by_temperature_w_per_m_k": {"100 K": 0.434, "150 K": 0.547, "200 K": 0.62, "250 K": 0.668, "300 K": 0.702, "400 K": 0.742, "500 K": 0.764, "600 K": 0.777}}, "dielectric_response": {"method": "Perturbation theory in r²SCAN+rVV10 by our DFT code, on a shifted 2×2×2 mesh, with the ions' part from the harmonic modes at Γ. One soft mode can dominate that part in a cell.", "known_error": "These weren't themselves checked against measurements. In 356 oxide cells both constants were a median 2% above those of a method in VASP, whose static constant erred by about 25% against measured oxides. That one was 1.6 to 1.8 times too high for five of nine films with much La or Zr, and only 0.4 to 0.6 of the four highest measured constants, those of Nb₂O₅, SrTa₂O₆, LaLuO₃ and a bismuth borate.", "electronic_dielectric_constant": 3.93, "static_dielectric_constant": 13.4, "mean_born_charges_e": {"Ge": 3.33, "O": -1.98, "Sn": 3.76, "Zn": 2.1}}, "run_times": ["r²SCAN+rVV10 relaxation, perturbation theory with a field and Allen–Feldman sums in our DFT code (99 atoms): 596 s on 16 vCPUs (AMD EPYC)."]}